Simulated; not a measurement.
{"formula": "CoNi9Zn2", "space_group": "P4/mmm", "property": "plasma frequency and Fermi velocity", "method": {"name": "r²SCAN", "program": "The DFT code and BoltzTraP2 26.3.1", "known_error": "In our tests on 28 metals, its plasma frequencies missed the measured ones by 13% in the median and were mostly too high, most of all in the magnets Fe and FeSn, at 1.7 and 2.6 times the measured."}, "notes": ["BoltzTraP2 interpolated the bands from 980 irreducible k-points. The sums over the Fermi surface are at 300 K, without spin–orbit coupling. The plasma frequency is Drude's, unscreened. All electrons are taken to have one mean free path λ, which isn't calculated. Correlations that make electrons heavier are left out.", "These are the figures of the magnetic order that is given, and can change much with that order.", "The remaining notes are on the crystal's structure and ground state.", "r²SCAN puts the magnetic metals Cr, Fe and Co too low in energy beside many of their compounds, so one that has been made can seem unstable, most of all where that element is among its competing phases.", "r²SCAN can give a metal moments that are too large, or that the real one lacks, and can choose the wrong order."], "values": {"plasma_frequency_eV": 5.06, "rms_fermi_velocity_1e5_m_per_s": 4.19, "resistivity_times_mean_free_path_1e-16_ohm_m2": 10.1, "lowest_plasma_frequency_eV": 4.62, "highest_plasma_frequency_eV": 5.26, "resistivity_times_mean_free_path_along_best_axis_1e-16_ohm_m2": 8.89, "resistivity_times_mean_free_path_along_worst_axis_1e-16_ohm_m2": 14.2, "spin_polarisation_of_current_percent": 56}, "structure": {"cell": {"a": 3.514, "c": 10.574}, "sites": [["Co", "1a", 0, 0, 0], ["Ni", "1c", 0.5, 0.5, 0], ["Ni", "2e", 0, 0.5, 0.5], ["Ni", "2h", 0.5, 0.5, 0.3315], ["Ni", "4i", 0, 0.5, 0.1612], ["Zn", "2g", 0, 0, 0.3325]], "relaxed_in": "r²SCAN", "starting_structure": "a calculated one from the Alexandria database"}, "ground_state": {"method": "r²SCAN", "program": "dft", "energy_above_hull_meV_per_atom": 11, "magnetic_order": "ferromagnetic"}, "notes_on_the_results": {"notes": ["The plasma frequency is 5.26 eV in the ab plane and 4.62 along c, with a root mean square of 5.06.", "The resistivity times λ is 8.89 × 10⁻¹⁶ Ω m² in the ab plane and 14.2 along c, with a harmonic mean of 10.1.", "The mean plasma frequency is 4.47 eV for the majority spin and 2.36 eV for the minority spin, which add in squares. In these sums the two spins have 0.15 and 0.46 states per eV and atom, with root-mean-square velocities of 7.39 and 2.26 × 10⁵ m/s. With one relaxation time, the current's spin polarisation is 56%, in favour of the majority spin."]}, "run_times": {"this_property": ["r²SCAN single point with band energies, 10 runs (12 atoms, 726 k-points, spin-polarised): from 24 s (bands at 72 k-points) to 51 s (bands at 320 k-points) on 16 vCPUs (AMD EPYC), summing to 6.2 min.", "BoltzTraP2, band interpolation and Boltzmann transport, 4 runs (12 atoms): from 40 s (27 bands, 371 irreducible k-points) to 51 s (27 bands, 980 irreducible k-points) on 4 vCPUs (AMD EPYC), summing to 3.0 min.", "Together these used 1.9 vCPU-hours."]}}